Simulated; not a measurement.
{"formula": "CsAg2Cl3", "space_group": "Immm", "property": "band gap", "method": {"name": "HSE06, without phonons or spin–orbit coupling, but for the values that name the coupling", "program": "dft", "known_error": "In our tests on 80 compounds of Cu or Ag, HSE06 missed the measured gap by 0.35 eV on average, and was usually too narrow."}, "notes": ["Coordinates of k are in the reciprocal axes of the conventional cell."], "structure": {"cell": {"a": 4.416, "b": 5.539, "c": 13.489}, "sites": [["Cs", "2a", 0, 0, 0], ["Ag", "4i", 0, 0, 0.3099], ["Cl", "2c", 0.5, 0.5, 0], ["Cl", "4j", 0.5, 0, 0.2042]], "relaxed_in": "r²SCAN+rVV10", "starting_structure": "a calculated one, made by putting other elements into a structure from the Materials Project or the Crystallography Open Database and relaxing it with the learned potential PET-OMat"}, "values": {"band_gap_eV": 3.03, "gap_type": "indirect", "valence_top_at": "zone-boundary point k = (0.5, 0.5, 0)", "conduction_bottom_at": "Γ", "least_direct_gap_eV": 3.72, "least_direct_gap_at": "Γ", "band_gap_with_spin_orbit_eV": 3.02}, "ground_state": {"method": "r²SCAN+rVV10", "program": "dft", "energy_above_hull_meV_per_atom": 7, "band_gap_eV": 2.02, "magnetic_order": "none"}, "notes_on_the_results": {"notes": ["The gap with spin–orbit coupling is HSE06's, less the 0.01 eV that the coupling takes from the gap in r²SCAN on this structure."]}, "run_times": {"this_property": ["HSE06 single point with band energies (6 atoms, 64 k-points, bands at 2 k-points): 13 s on 16 vCPUs (Intel Xeon).", "r²SCAN single point, 2 runs (6 atoms): 5 s (64 k-points) and 7 s (240 k-points) on 4 vCPUs (AMD EPYC).", "r²SCAN single point with band energies, 2 runs (6 atoms, 64 k-points): 6 s (bands at 18 k-points) and 9 s (bands at 79 k-points) on 4 vCPUs (AMD EPYC).", "r²SCAN+SOC single point with band energies (6 atoms, 64 k-points, with a search for the band edges over many further k-points): 8 s on 16 vCPUs (AMD EPYC).", "Together these used 7.4 vCPU-minutes.", "Of these, the runs added for a study of the band edges with spin–orbit coupling (methods run: r²SCAN, r²SCAN+SOC) used 3.9 vCPU-minutes.", "A calculation may also rest on runs that weren't added for it."]}}